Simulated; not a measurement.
{"title": "Selective deposition: binding and first reactions of MoCl₅ [molybdenum pentachloride] on bare Ir(111)", "notation": "A star marks what is bound to the surface.", "series": [{"series": "Selective deposition: MoCl₅ [molybdenum pentachloride] on each surface", "what_changes": "the surface"}, {"series": "Selective deposition: each precursor on bare Ir(111)", "what_changes": "the precursor"}], "method": {"slab": "The slab was cut from the bulk crystal, with 4 atomic layers. The lowest 2 are held at the bulk's places. For this record DFT relaxed all but the 32 held atoms of the slab's 64 (Ir₆₄), in a periodic cell of 10.84 by 10.84 Å at 120° (1.02 nm²) that is 25 Å high.", "dft": "Plane-wave PAW DFT, with a cutoff of 570 eV (around which the plane waves fade out), a 3×3 mesh of k-points shifted from Γ by 0.5 and 0.5 of a step, Gaussian smearing of 0.2 eV and a dipole correction. Each gas is one molecule in a box, at the same cutoff. Structures were converged on r²SCAN+rVV10's own forces, to 0.03 eV/Å unless a doubt says otherwise, by our optimiser, in which a learned potential only chooses the next point. Each energy is then a single point with a search for lower electronic states, magnetic ones included. The values in optB88-vdW, rev-vdW-DF2 and RPBE are such single points on r²SCAN+rVV10's structures, and not those methods' own minima or saddles. RPBE has no dispersion term, so can put a state that dispersion binds, as it does a large adsorbed molecule, far too high.", "search_for_poses": "Poses of the whole molecule were proposed by the learned potential PET-MAD-S 1.6.0 and another learned potential, from 208 starts and by brief heating. DFT relaxed 6 of the lowest. The bound state is the lowest that stayed whole, of those and of the reactions' own starts, and a lower one may exist.", "search_for_reactions": "The sorts of reaction were chosen by rule, from the molecule's groups and the face's sites. Each was searched with the potential PET-MAD (PET-MAD-S 1.6, learned from r²SCAN without spin), with D3(BJ) added, from many docked starts at a few sites of each kind and from the lowest poses, by climbing from half-made bonds and by driving them. DFT followed the likeliest paths of the likeliest sorts, going by their tops and by how firmly their products are held. A product is its own path's, and a lower one may lie at another site. A saddle has a negative curvature in DFT, and was followed down on both sides. No barrier was searched for between the gas, the bound state and a path's own start. A lower path, or another reaction altogether, may exist.", "states": "All of these are r²SCAN+rVV10's, unless a key names another method. An atom's number is its place in the cell, and a bonded neighbour is any atom within about 1.3 times the sum of the covalent radii, which at a saddle can be a mere contact. Energies count from the surface before the step, with any arriving gas far away. An imaginary wavenumber is from DFT's curvature along a direction that the optimiser's model gave, so its size is a lower limit. Atoms' moments are Hirshfeld's. Where a molecule has no bound empty level, its LUMO is a state of its box. A d band's centre is taken from 10 eV below the Fermi level to 5 eV above. The dipole is the whole cell's, and is positive where its positive end is on top. Lists of vibrations hold the other atoms still, and so can give a smaller imaginary one. Positions are those of the molecule and the atoms that hold it, with the vacuum along +z."}, "known_errors": ["This method's transition states missed our check against measurements: r²SCAN+rVV10 put 18 of 19, mostly of small molecules on silicon and metals, lower against the gas than experiments do, and was off by 0.38 eV on average (76% of their mean size, or 3.7 decades in a rate at 250 °C), and rev-vdW-DF2 by 0.30 eV (59%). A second check judged r²SCAN+rVV10's mean errors by pass marks that we fixed beforehand. Its measurements are mostly of small molecules, and its desorptions mostly of weakly bound ones, near 200 K. The 55 free-energy barriers to desorption from metals were 22% off, mostly too high, which passes, but is no better than guessing one value for all (rev-vdW-DF2 was 30% off, mostly too low, and misses). Without Au and Ag r²SCAN+rVV10's error is 32%, which would miss. The 31 on bare oxides and graphite were 18% off, which passes (rev-vdW-DF2 was 29% off, and misses). The 20 prefactors of desorption were 1.5 decades off, mostly too high, which only just passes, but is no better than guessing one value for all. The 16 free-energy barriers to a first reaction on metals were 26% off, mostly too low, which misses (rev-vdW-DF2 was 26% off, mostly too low, and misses). The 14 free-energy barriers to a layer's decomposition on metals were 51% off, mostly too high, which misses, and is no better than guessing one value for all (rev-vdW-DF2 was 50% off, and misses). The worst was four times too high, in a perfect layer that left its fragments no free site, and 3 more layers gave no value. The 10 chances that a precursor reacts at a collision were 4.2 decades off, too high in 8, which misses, and is no better than guessing one value for all (rev-vdW-DF2 was 4.0 decades off, too high in 8, and misses). About half of those references are our estimates from the dose that saturates a face, whereas the calculation is for its best site. The 12 chances that H₂ or CH₄ reacts at a collision with a metal were 1.6 decades off, too high in 12, which passes (rev-vdW-DF2 was 1.0 decades off, too high in 10, and passes). The 43 full layers' densities were 27% off, which misses. On metals the outcome was right for 42 of 43 molecules that react on heating, and 18 of 27 that leave whole, which misses. Another 5 of its slowest cases hadn't ended. No rate was checked for a precursor of Mo, Ru or Hf, on a native oxide, or for any precursor on a layer.", "In r²SCAN+rVV10, 39 bound states moved by 0.02 eV on average (1% of the binding), and by 0.2 eV at most. The tops of 34 fastest reactions moved by 0.11 eV (11% of the barrier): four were lower by 0.1 to 0.5 eV, and three were higher, the worst by 0.8 and 1.2 eV. Once a slower reaction's top fell by 0.5 eV, which made it the fastest. Both searches share their potentials and their rules for sites, so they can miss the same path.", "Outside the rates, energies are electronic ones, extrapolated to no smearing, with no zero-point, thermal or entropy terms and no spin–orbit coupling. They hold for this slab and coverage, and the slab's size wasn't varied for this case.", "The face is one ideal slab, without steps, defects or impurities other than any that its description names, and it carries one such molecule in each cell.", "These are calculated steps on ideal slabs, and no forecast of whether or where a film grows, even where the methods agree. A rule that we built on such steps called 22 of 50 published cases of selective deposition rightly (44%), where always saying “no selectivity” gets 25."], "binding": {"value": {"quantity": "adsorption energy, which is negative where it binds. With its sign turned it's the barrier to desorption, if none lies in the way of adsorption", "eV": {"r²SCAN+rVV10": -4.16, "optB88-vdW": -3.37, "rev-vdW-DF2": -3.47, "RPBE": -1.26}, "agreement": "The slab's 3 methods with dispersion agree on the sign, and span 0.79 eV, or 19% of r²SCAN+rVV10's value. RPBE, without dispersion, has the same sign as r²SCAN+rVV10."}, "relaxed_poses_above_the_lowest_in_r²SCAN+rVV10_eV": "0.00, 0.01, 0.06, 0.07, 0.08, 0.37. These are the relaxations' own energies, before any search for a lower magnetic state.", "held_by": "3 bonds between its Mo and the face's Ir and 4 bonds between its Cl and the face's Ir", "shortest_distances_Å": {"its Mo to the face's Ir": 2.5, "its Cl to the face's Ir": 2.39}, "its_most_stretched_bond": "Mo–Cl, by 15%", "states": {"the surface alone": {"bonded_neighbours_Å": {"Ir60": "9 Ir at 2.68 to 2.71", "Ir61": "9 Ir at 2.68 to 2.71"}, "bader_charges_e": {"Ir60": -0.07, "Ir61": -0.07}, "work_function_eV": 5.63, "d_band_centres_from_the_fermi_level_eV": {"Ir60": -2.39, "Ir61": -2.39}, "dipole_e_Å": 0.01}, "the free molecule": {"bonded_neighbours_Å": {"Mo65": "Cl70 2.22, Cl69 2.24, Cl66 2.24, Cl68 2.31, Cl67 2.31", "Cl67": "Mo65 2.31"}, "bader_charges_e": {"Mo65": 2.08, "Cl67": -0.46}, "moments_muB": {"molecule": 1.0, "Mo65": 0.79}, "homo_lumo_gap_eV": {"r²SCAN+rVV10": 0.49}}, "the bound molecule": {"bonded_neighbours_Å": {"Ir60": "Cl67 2.39, 9 Ir at 2.70 to 2.79, Mo65 2.83", "Ir61": "Mo65 2.50, 9 Ir at 2.67 to 2.79", "Mo65": "Cl69 2.32, Cl70 2.41, Cl67 2.41, Cl68 2.57, Cl66 2.57, Ir61 2.50, Ir60 2.83, Ir64 2.83", "Cl67": "Ir60 2.39, Mo65 2.41"}, "bader_charges_e": {"Ir60": 0.01, "Ir61": -0.18, "Mo65": 1.65, "Cl67": -0.41, "sum over the atoms from the gas": -0.53}, "moments_muB": {"cell": 0.98, "Ir60": -0.02, "Ir61": -0.07, "Mo65": 0.97, "Cl67": 0.03}, "work_function_eV": 5.93, "dipole_e_Å": -0.17}}, "vibrations": {"method": "r²SCAN+rVV10, harmonic, with imaginary wavenumbers written as negative", "moving_atoms": "Cl5Mo", "zero_point_energy_less_the_reactants_eV": 0.03, "wavenumbers_per_cm": [366, 300, 289, 266, 262, 232, 227, 207, 198, 171, 166, 159, 138, 120, 93, 69, 66, 57]}, "positions_Å": "Ir49 0.02 6.30 12.64; Ir57 -5.44 6.30 12.64; Ir60 -4.09 3.88 12.71; Ir61 -2.71 6.30 12.57; Ir64 -1.33 3.88 12.70; Mo65 -2.71 5.17 14.81; Cl66 -4.88 6.55 14.95; Cl67 -4.34 3.41 15.03; Cl68 -0.55 6.56 14.94; Cl69 -2.71 5.60 17.09; Cl70 -1.07 3.42 15.04"}, "reactions": [{"sort": "scission of its Mo–Cl bond", "equation": "MoCl₅ → MoCl₄* + Cl*", "reacting_bonds": {"where_the_path's_search_began": "with the molecule's Mo brought to an Ir atom bonded to nine Ir, and its Cl to an Ir atom bonded to nine Ir", "bonds_to_break": ["Mo65–Cl67"], "pairs_that_the_search_drew_together": ["Mo65–Ir50", "Cl67–Ir55"]}, "outcome": "One saddle was found on the path.", "values": [{"quantity": "barrier, from the bound molecule to the highest saddle", "eV": {"r²SCAN+rVV10": 0.14, "optB88-vdW": 0.18, "rev-vdW-DF2": 0.18, "RPBE": 0.17}, "agreement": "The slab's 3 methods with dispersion span 0.04 eV, or 29% of r²SCAN+rVV10's value."}, {"quantity": "energy of the highest saddle, from the reactants apart", "eV": {"r²SCAN+rVV10": -4.01, "optB88-vdW": -3.19, "rev-vdW-DF2": -3.3, "RPBE": -1.09}, "agreement": "The slab's 3 methods with dispersion agree on the sign, and span 0.82 eV, or 20% of r²SCAN+rVV10's value. RPBE, without dispersion, has the same sign as r²SCAN+rVV10."}, {"quantity": "reaction energy with all the products on the surface, from the reactants apart", "eV": {"r²SCAN+rVV10": -4.41, "optB88-vdW": -3.5, "rev-vdW-DF2": -3.61, "RPBE": -1.38}, "agreement": "The slab's 3 methods with dispersion agree on the sign, and span 0.91 eV, or 21% of r²SCAN+rVV10's value. RPBE, without dispersion, has the same sign as r²SCAN+rVV10."}], "states": [{"state": "the path's start", "is": "a minimum", "energy_eV": -4.15, "lengths_Å": {"Mo65–Cl67": 2.57, "Mo65–Ir50": 2.51, "Cl67–Ir55": 2.39}, "bonded_neighbours_Å": {"Ir50": "Mo65 2.51, 9 Ir at 2.67 to 2.79", "Ir55": "Cl67 2.39, 9 Ir at 2.69 to 2.77", "Mo65": "Cl66 2.32, Cl69 2.41, Cl68 2.41, Cl67 2.57, Cl70 2.57, Ir50 2.51, Ir51 2.83, Ir62 2.83", "Cl67": "Ir55 2.39, Mo65 2.57"}, "bader_charges_e": {"Ir50": -0.18, "Ir55": 0.11, "Mo65": 1.65, "Cl67": -0.43, "sum over the atoms from the gas": -0.53}, "moments_muB": {"cell": 0.97, "Ir50": -0.07, "Ir55": 0.0, "Mo65": 0.97, "Cl67": 0.02}, "work_function_eV": 5.93, "dipole_e_Å": -0.17, "other_bonds_since_the_reactants": "Ir51–Mo65, Ir51–Cl69, Ir61–Cl70, Ir62–Mo65 and Ir62–Cl68 formed"}, {"state": "the saddle", "is": "a saddle", "energy_eV": -4.01, "lengths_Å": {"Mo65–Cl67": 3.0, "Mo65–Ir50": 2.44, "Cl67–Ir55": 2.47}, "imaginary_wavenumber_per_cm": 63, "bonded_neighbours_Å": {"Ir50": "Mo65 2.44, 9 Ir at 2.67 to 2.79", "Ir55": "Cl67 2.47, 9 Ir at 2.67 to 2.77", "Mo65": "Cl66 2.31, Cl68 2.38, Cl69 2.40, Cl70 2.52, Ir50 2.44, Ir62 2.82, Ir51 2.95", "Cl67": "Ir55 2.47, Ir54 2.53"}, "bader_charges_e": {"Ir50": -0.21, "Ir55": 0.07, "Mo65": 1.64, "Cl67": -0.41, "sum over the atoms from the gas": -0.54}, "moments_muB": {"cell": 0.97, "Ir50": -0.06, "Ir55": 0.0, "Mo65": 0.99, "Cl67": 0.0}, "work_function_eV": 5.78, "dipole_e_Å": -0.08, "other_bonds_since_the_reactants": "Ir51–Mo65, Ir51–Cl69, Ir54–Cl67, Ir61–Cl70, Ir62–Mo65 and Ir62–Cl68 formed"}, {"state": "the path's end", "is": "a minimum", "energy_eV": -4.41, "lengths_Å": {"Mo65–Cl67": 4.06, "Mo65–Ir50": 2.32, "Cl67–Ir55": 2.52}, "bonded_neighbours_Å": {"Ir50": "Mo65 2.32, 9 Ir at 2.68 to 2.82", "Ir55": "Cl67 2.52, 9 Ir at 2.63 to 2.78", "Mo65": "Cl66 2.28, Cl68 2.40, Cl69 2.43, Cl70 2.44, Ir50 2.32, Ir62 2.87, Ir61 3.26", "Cl67": "Ir59 2.43, Ir55 2.52, Ir54 2.53"}, "bader_charges_e": {"Ir50": -0.26, "Ir55": 0.06, "Mo65": 1.62, "Cl67": -0.35, "sum over the atoms from the gas": -0.6}, "moments_muB": {"cell": 1.06, "Ir50": -0.07, "Ir55": 0.0, "Mo65": 0.95, "Cl67": 0.0}, "work_function_eV": 5.54, "dipole_e_Å": 0.06, "other_bonds_since_the_reactants": "Ir51–Cl69, Ir54–Cl67, Ir59–Cl67, Ir61–Mo65, Ir61–Cl70, Ir62–Mo65 and Ir62–Cl68 formed"}], "vibrations_at_its_top": {"method": "r²SCAN+rVV10, harmonic, with imaginary wavenumbers written as negative", "moving_atoms": "Cl5Mo", "zero_point_energy_less_the_reactants_eV": 0.02, "wavenumbers_per_cm": [371, 309, 298, 267, 235, 232, 229, 211, 173, 157, 146, 126, 114, 91, 77, 64, 55, -52]}, "positions_Å": {"the saddle": "Ir50 -1.35 8.57 12.57; Ir51 -2.72 11.00 12.71; Ir54 1.33 8.60 12.61; Ir55 0.03 10.97 12.59; Ir61 -2.70 6.21 12.63; Ir62 -4.12 8.60 12.70; Mo65 -2.27 8.97 14.80; Cl66 -1.63 8.79 17.01; Cl67 0.60 9.83 14.70; Cl68 -4.62 8.73 15.05; Cl69 -2.59 11.33 15.07; Cl70 -2.33 6.46 14.97", "the path's end": "Ir50 -1.32 8.58 12.70; Ir51 -2.73 11.00 12.66; Ir54 1.36 8.56 12.58; Ir55 0.00 10.98 12.56; Ir59 2.75 10.98 12.59; Ir61 -2.72 6.21 12.65; Ir62 -4.14 8.59 12.67; Mo65 -2.25 8.59 14.83; Cl66 -0.71 8.54 16.51; Cl67 1.44 10.23 14.49; Cl68 -4.65 8.62 15.04; Cl69 -2.45 11.00 15.07; Cl70 -2.49 6.18 15.06"}}], "rates": {"about": "Rates are by transition-state theory, from each named method's energies on r²SCAN+rVV10's structures, with a value for each temperature. The spread is the range of the methods' logarithms. rev-vdW-DF2 and optB88-vdW are close kin, so their agreement shows little. Gases are ideal, with their translation, rigid rotation, symmetry number and spin. Calculated vibrations are r²SCAN+rVV10's harmonic ones, of the whole molecule and of the surface's light atoms that it engages. A small imaginary one counts as real, and any under 50 cm⁻¹ is raised to that. Every site is taken to cover 0.2 nm², to match the calculated one, to ignore its neighbours and to trap each molecule that strikes it while it's empty. Desorption follows from that by detailed balance. “At once” marks a constant over kT/h, about 10¹³ s⁻¹, where this theory fails and no spread is given. A reaction's rate is how fast an unreacted site is converted for good, if that were its only reaction. A product can fall back until its by-product leaves, or until a further step uses it up, which is assumed to take a second. Only the time that a site spends unreacted is counted, so a rate can exceed that step's. The rate includes the wait for a molecule, so it can't exceed the collisions, and methods that all reach that limit may still differ on the barrier. Tunnelling, other conformers and a weakly bound molecule's free gliding are left out, so the spread isn't the whole error. These are single steps on an ideal face, and not rates of growth.", "celsius": [150, 250, 350, 450], "gas_pressure_Pa": 10, "log10_collisions_with_a_site_per_second": [4.2, 4.1, 4.1, 4.1], "the_whole_molecule": {"vibrations": "calculated", "entropy_of_adsorption_J_per_mol_K_at_250_C_and_1_bar": -212, "desorption": {"log10_prefactor_per_second_at_250_C": 19.0, "arrhenius_activation_energy_eV_at_250_C": {"r²SCAN+rVV10": 4.05, "rev-vdW-DF2": 3.37, "optB88-vdW": 3.26}, "log10_rate_constant_per_second": {"r²SCAN+rVV10": [-29.2, -20.0, -13.7, -9.2], "rev-vdW-DF2": [-21.1, -13.4, -8.2, -4.5], "optB88-vdW": [-19.9, -12.4, -7.4, -3.8], "spread": [9.3, 7.6, 6.3, 5.4]}}, "log10_share_of_sites_taken_if_it_did_not_react": {"r²SCAN+rVV10": [0.0, 0.0, 0.0, 0.0], "rev-vdW-DF2": [0.0, 0.0, 0.0, 0.0], "optB88-vdW": [0.0, 0.0, 0.0, 0.0], "spread": [0.0, 0.0, 0.0, 0.0]}}, "reactions": [{"equation": "MoCl₅ → MoCl₄* + Cl*", "note": "By r²SCAN+rVV10 at 150 °C its product mostly falls back, so its rate rests on the assumed further step, and would be higher if that is quicker, as when its parts move apart on the metal or one of them desorbs.", "vibrations": "calculated", "over_its_transition_state_from_the_bound_molecule": {"log10_prefactor_per_second_at_250_C": 12.9, "arrhenius_activation_energy_eV_at_250_C": {"r²SCAN+rVV10": 0.14, "rev-vdW-DF2": 0.18, "optB88-vdW": 0.18}, "log10_rate_constant_per_second": {"r²SCAN+rVV10": [11.2, 11.5, 11.7, 11.9], "rev-vdW-DF2": [10.8, 11.2, 11.5, 11.7], "optB88-vdW": [10.7, 11.1, 11.4, 11.6], "spread": [0.5, 0.4, 0.3, 0.3]}}, "log10_reverse_rate_constant_per_second": {"r²SCAN+rVV10": [7.7, 8.6, 9.2, 9.6], "rev-vdW-DF2": [8.7, 9.4, 9.9, 10.2], "optB88-vdW": [8.7, 9.4, 9.9, 10.2], "spread": [1.0, 0.8, 0.7, 0.6]}, "log10_rate_of_first_reaching_its_product_per_site_per_second": {"r²SCAN+rVV10": [4.2, 4.1, 4.1, 4.1], "rev-vdW-DF2": [4.2, 4.1, 4.1, 4.1], "optB88-vdW": [4.2, 4.1, 4.1, 4.1], "spread": [0.0, 0.0, 0.0, 0.0]}, "log10_rate_per_site_per_second": {"r²SCAN+rVV10": [3.4, 2.9, 2.5, 2.3], "rev-vdW-DF2": [2.1, 1.8, 1.6, 1.4], "optB88-vdW": [2.0, 1.7, 1.5, 1.4], "spread": [1.4, 1.2, 1.0, 0.9]}}]}, "run_times": ["placing of the adsorbate's starts, by geometry alone: 3 s on 4 vCPUs (AMD EPYC).", "relaxations with a learned potential, and not DFT, 2 runs (70 atoms): 1 to 7 s each on one shared H100.", "anneals by molecular dynamics, and relaxations with a learned potential, and not DFT, 2 runs (70 atoms): 10 to 52 s each on one shared H100.", "search for poses with the learned potential PET-MAD-S 1.6.0 and D3 (70 atoms): 422 s on 16 vCPUs (Intel Xeon).", "r²SCAN+rVV10 relaxation, with the learned potential PET-MAD choosing the steps (64 atoms): 151 s on 16 vCPUs (AMD EPYC).", "r²SCAN+rVV10 single point, with a search for lower electronic states (64 atoms): 524 s on 16 vCPUs (AMD EPYC).", "r²SCAN+rVV10 relaxation of a molecule in the DFT code, with the learned potential PET-MAD choosing the steps (6 atoms): 93 s on 8 vCPUs (AMD EPYC).", "r²SCAN+rVV10 single point of a molecule in the DFT code, with a search for lower electronic states (6 atoms): 97 s on 8 vCPUs (AMD EPYC).", "r²SCAN+rVV10 relaxation, with the learned potential PET-MAD choosing the steps, 6 runs (70 atoms): 358 to 1,488 s each on 32 vCPUs (AMD EPYC, Intel Xeon).", "r²SCAN+rVV10 single point, with a search for lower electronic states, 4 runs (70 atoms): 309 to 1,809 s each on 32 vCPUs (AMD EPYC, Intel Xeon).", "search for the step's paths with the learned potential PET-MAD and D3(BJ) (70 atoms): 545 s on 16 vCPUs (Intel Xeon).", "r²SCAN+rVV10 search for saddles and their ends in the DFT code, with the learned potential PET-MAD choosing the steps (70 atoms): 4,879 s on 32 vCPUs (AMD EPYC).", "rev-vdW-DF2 single point of a molecule in the DFT code, with a search for lower electronic states (6 atoms): 44 s on 8 vCPUs (AMD EPYC).", "optB88-vdW single point of a molecule in the DFT code, with a search for lower electronic states (6 atoms): 38 s on 8 vCPUs (AMD EPYC).", "RPBE single point of a molecule in the DFT code, with a search for lower electronic states (6 atoms): 22 s on 8 vCPUs (AMD EPYC).", "rev-vdW-DF2 single point, with a search for lower electronic states (64 atoms): 335 s on 16 vCPUs (AMD EPYC).", "optB88-vdW single point, with a search for lower electronic states (64 atoms): 295 s on 16 vCPUs (AMD EPYC).", "RPBE single point, with a search for lower electronic states (64 atoms): 245 s on 16 vCPUs (AMD EPYC).", "rev-vdW-DF2 single points on 3 structures in the DFT code, with a search for lower electronic states (70 atoms): 1,045 s on 32 vCPUs (Intel Xeon).", "optB88-vdW single points on 3 structures in the DFT code, with a search for lower electronic states (70 atoms): 524 s on 32 vCPUs (AMD EPYC).", "RPBE single points on 3 structures in the DFT code, with a search for lower electronic states (70 atoms): 1,409 s on 32 vCPUs (Intel Xeon).", "r²SCAN+rVV10 force constants by finite differences in the DFT code, 3 runs (70 atoms): 1,669 to 5,484 s each on 32 vCPUs (AMD EPYC, Intel Xeon).", "r²SCAN+rVV10 force constants by finite differences in the DFT code (6 atoms): 940 s on 8 vCPUs (Intel Xeon).", "rev-vdW-DF2 single point, with a search for lower electronic states (70 atoms): 191 s on 32 vCPUs (AMD EPYC).", "optB88-vdW single point, with a search for lower electronic states (70 atoms): 195 s on 32 vCPUs (AMD EPYC).", "RPBE single point, with a search for lower electronic states (70 atoms): 174 s on 32 vCPUs (AMD EPYC)."]}